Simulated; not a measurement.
{"guest": "W", "face": "θ-CuAl₂(001)", "about": "W in place of Al, from the face inwards. That bears on whether it gathers at the face of a growing film of CuAl2, or is buried in it. The face was cut from the crystal with a = 6.04, c = 4.87 Å, with Al outermost.", "method": "Plane-wave PAW DFT in VASP 6.6.1, with its usual datasets at 450 eV. rev-vdW-DF2 made the structures, from the proposals of the learned potential PET-MAD. RPBE, BEEF-vdW and r²SCAN+rVV10 are single points on those, with all lengths scaled to each one's own lattice. The face is an ideal one, in a small cell with no other defect, and energies are electronic unless they say otherwise. The slab is Al48Cu20, 11.9 Å thick with its lowest 24 atoms held, in a cell of 0.73 nm² by 25.7 Å. Its k-mesh is 3×3 for structures and 4×4 shifted for energies, which are extrapolated from a Gaussian smearing of 0.2 eV, and have a dipole correction. The slab's runs have no spin, and each state was tested for a magnet from one start in rev-vdW-DF2. Against rev-vdW-DF2's, lengths are +1.1% in RPBE, +0.4% in BEEF-vdW, -1.1% in r²SCAN+rVV10. The guest is counted from solid W, and the atom that it replaces from solid Al, which needn't be in equilibrium with this compound.", "search": "One Al atom was replaced in each of 3 of its planes. At each site, PET-MAD relaxed 32 starts up to 1.5 Å off the site, and DFT the lowest one or two that stayed within 2.4 Å of it and left the other atoms on theirs. Any structure in which whole planes of the film had slid was set aside, even if lower, since these values are for the unfaulted film. The guest may be lower between the atoms, on top of the face, or where a neighbour has filled the site, none of which is sought here, and nor is any barrier.", "known_errors": ["Our check against measurements, mostly quoted ones, had only lone atoms in pure metals, with no halogen and only two on a lattice site. It added the interstitials' zero-point energies. For the deepest H's energy against the enthalpy of solution in the bulk, in 14 cases (H), rev-vdW-DF2 was off by a mean 0.11 eV (24% of their mean size), and by 21% in the changes between them, which met our mark. The first figure is 42% in RPBE, 52% in BEEF-vdW and 23% in r²SCAN+rVV10. For the face's state against the deepest, beside the enthalpy of segregation, in 15 cases (C, S, Si and H), rev-vdW-DF2 was off by a mean 0.29 eV (23% of their mean size), and by 56% in the changes between them, which missed our mark. The first figure is 25% in RPBE, 25% in BEEF-vdW and 30% in r²SCAN+rVV10. Those on a lattice site were off by 0.70 eV (50%) and 0.75 eV (79%), against measurements that we had marked beforehand as weak.", "In random samples, the differences between a case's states and tops moved by a mean 0.01 eV (1% of their mean size) and at most 0.10 eV, in 174 cases, with two more k-points each way in rev-vdW-DF2. Lone atoms' formation energies then moved by a mean 0.01 eV (1% of their mean size) and at most 0.14 eV, in 171 cases. The Bader charges' grid wasn't tested.", "Our DFT code, a second code with its own datasets, differed on the energies between states and tops by a mean 0.02 eV (1% of their mean size) and at most 0.14 eV, in 122 cases, and in r²SCAN+rVV10 by a mean 0.02 eV (1% of their mean size) and at most 0.15 eV, in 122 cases. It didn't repeat the formation energies.", "On lattice sites, a larger slab moved those differences in rev-vdW-DF2 by a mean 0.11 eV (13% of their mean size) and at most 0.53 eV, in 18 cases, and the formation energies by a mean 0.09 eV (5% of their mean size) and at most 0.59 eV, in 20 cases.", "Between the atoms, a larger slab moved those differences in rev-vdW-DF2 by a mean 0.08 eV (4% of their mean size) and at most 0.37 eV, in 9 cases, and the formation energies by a mean 0.05 eV (4% of their mean size) and at most 0.20 eV, in 9 cases.", "With three times the starts, on the same potential, 1 of 119 states and 1 of 15 tops were new or over 0.05 eV lower."], "sites": [{"site_under_the_outermost_atoms_Å": 0.0, "the_guest_lies": "in the site", "formation_energy_eV": {"rev-vdW-DF2": 1.96, "RPBE": 1.77, "BEEF-vdW": 1.68, "r²SCAN+rVV10": 1.97, "range": "0.29 eV, 16% of their mean size", "signs": "agree"}, "energy_over_that_at_4.7_Å_eV": {"rev-vdW-DF2": 0.72, "RPBE": 0.55, "BEEF-vdW": 0.49, "r²SCAN+rVV10": 0.78, "range": "0.29 eV, 46% of their mean size", "signs": "agree"}, "in_rev-vdW-DF2": {"move_off_the_site_Å": 0.29, "height_over_the_clean_face's_outermost_atoms_Å": -0.19, "nearest_neighbours_Å": {"Al": [2.64, 2.64, 2.7, 2.7, 2.7, 2.7, 2.98, 2.99], "Cu": [2.84, 2.84]}, "bader_charge_e": -2.05, "largest_move_of_a_film_atom_Å": 1.1, "it_and_its_neighbours_Å": "W 0.00 0.00 -0.19; Al 2.63 0.00 -0.02; Al -1.55 0.00 -2.33; Al 1.27 -2.28 0.47; Al 1.27 2.28 0.47; Al 1.09 1.39 -2.23; Al 1.09 -1.39 -2.23; Cu -0.84 2.63 -0.86; Cu -0.84 -2.63 -0.86; Al -2.68 1.29 -0.03; Al -2.69 -1.29 -0.03"}}, {"site_under_the_outermost_atoms_Å": 2.3, "the_guest_lies": "in the site", "formation_energy_eV": {"rev-vdW-DF2": 1.48, "RPBE": 1.47, "BEEF-vdW": 1.45, "r²SCAN+rVV10": 1.4, "range": "0.08 eV, 6% of their mean size", "signs": "agree"}, "energy_over_that_at_4.7_Å_eV": {"rev-vdW-DF2": 0.24, "RPBE": 0.24, "BEEF-vdW": 0.26, "r²SCAN+rVV10": 0.22, "range": "0.04 eV, 17% of their mean size", "signs": "agree"}, "in_rev-vdW-DF2": {"move_off_the_site_Å": 0.21, "height_over_the_clean_face's_outermost_atoms_Å": -2.33, "nearest_neighbours_Å": {"Al": [2.61, 2.77, 2.81, 2.91, 2.91, 2.98, 2.99, 3.12, 3.13], "Cu": [2.66, 2.66, 2.7, 2.71]}, "bader_charge_e": -0.93, "largest_move_of_a_film_atom_Å": 0.31, "it_and_its_neighbours_Å": "W 0.00 0.00 -2.33; Al 2.61 0.00 -2.32; Cu -0.90 2.22 -3.47; Cu -0.90 -2.23 -3.47; Cu -0.79 -2.16 -0.92; Cu -0.79 2.17 -0.92; Al -1.59 0.00 -4.61; Al -1.71 0.01 -0.11; Al 1.17 -1.33 -4.64; Al 1.17 1.33 -4.64; Al 1.36 -1.28 -0.01; Al 1.36 1.29 -0.01; Al 1.28 -2.84 -2.28; Al 1.28 2.85 -2.28"}}, {"site_under_the_outermost_atoms_Å": 4.7, "the_guest_lies": "in the site", "formation_energy_eV": {"rev-vdW-DF2": 1.24, "RPBE": 1.22, "BEEF-vdW": 1.19, "r²SCAN+rVV10": 1.19, "range": "0.05 eV, 4% of their mean size", "signs": "agree"}, "in_rev-vdW-DF2": {"move_off_the_site_Å": 0.29, "height_over_the_clean_face's_outermost_atoms_Å": -4.73, "nearest_neighbours_Å": {"Al": [2.57, 2.8, 2.88, 2.89, 2.89, 2.94, 2.94, 3.07, 3.07], "Cu": [2.69, 2.69, 2.72, 2.72]}, "bader_charge_e": -0.93, "largest_move_of_a_film_atom_Å": 0.22, "it_and_its_neighbours_Å": "W 0.00 0.00 -4.73; Al -2.57 0.00 -4.72; Cu 1.01 2.21 -5.89; Cu 1.01 -2.21 -5.89; Cu 0.99 2.18 -3.44; Cu 0.99 -2.19 -3.44; Al 1.69 0.00 -6.97; Al 1.65 0.00 -2.37; Al -1.07 -1.33 -7.05; Al -1.07 1.33 -7.06; Al -1.11 -1.32 -2.35; Al -1.11 1.31 -2.35; Al -1.14 2.85 -4.69; Al -1.14 -2.85 -4.69"}}], "run_times": ["rev-vdW-DF2 single points on a crystal at several volumes in VASP, 3 runs (1 to 6 atoms): 364 to 532 s each on 16 vCPUs (AMD EPYC).", "RPBE single points on a crystal at several volumes in VASP, 3 runs (1 to 6 atoms): 19 to 125 s each on 16 vCPUs (AMD EPYC).", "BEEF-vdW single points on a crystal at several volumes in VASP, 3 runs (1 to 6 atoms): 228 to 625 s each on 16 vCPUs (AMD EPYC, Intel Xeon).", "r²SCAN+rVV10 single points on a crystal at several volumes in VASP, 3 runs (1 to 6 atoms): 94 to 693 s each on 16 vCPUs (AMD EPYC).", "a search with the learned potential PET-MAD, 4 runs (68 atoms): 63 to 73 s each on 16 vCPUs (AMD EPYC, Intel Xeon).", "rev-vdW-DF2 relaxation of a slab in VASP, with the learned potential PET-MAD choosing the steps, 7 runs (68 atoms): 447 to 1,337 s each on 16 vCPUs (AMD EPYC, Intel Xeon).", "rev-vdW-DF2 single point on a slab in VASP, with Bader's charges by critic2, 5 runs (68 atoms): 421 to 619 s each on 16 vCPUs (AMD EPYC).", "RPBE, BEEF-vdW and r²SCAN+rVV10 single points on a slab in VASP, 4 runs (68 atoms): 1,806 to 2,288 s each on 16 vCPUs (AMD EPYC).", "rev-vdW-DF2 test for spin in VASP, 4 runs (68 atoms): 1,551 to 6,838 s each on 16 vCPUs (AMD EPYC, Intel Xeon)."]}